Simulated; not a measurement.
{"formula": "YScO2Se", "space_group": "P2_1/m", "property": "spin–orbit splittings at the band edges", "method": {"name": "r²SCAN with spin–orbit coupling", "program": "dft", "known_error": "In our tests on 11 semiconductors with no atom heavier than tellurium, r²SCAN's split-off energies were typically 5% under the measured ones (in Carrier and Wei, arXiv:cond-mat/0403409), while its gaps are usually too narrow, and its spin splittings have had only one test against measurement (Sakano et al., arXiv:1205.3005)."}, "notes": ["The bands, and so the gap, were made self-consistent with spin–orbit coupling, with no atom moved.", "The crystal has an inversion, which with time reversal keeps every level twofold, so no band's spins are split.", "Coordinates of k are in the reciprocal axes of the conventional cell.", "The remaining notes are on the crystal's structure and ground state.", "The gap in r²SCAN is typically 20 to 30% too narrow, by our tests."], "values": {"r²SCAN_gap_without_the_coupling_eV": 2.7, "r²SCAN_gap_with_the_coupling_eV": 2.67, "valence_top_at": "Γ", "conduction_bottom_at": "near k = (0.5, 0.46, −0.5)", "valence_spin_splitting_meV": 0, "valence_spin_splitting_coefficient_α_eV_Å": 0, "conduction_spin_splitting_meV": 0, "conduction_spin_splitting_coefficient_α_eV_Å": 0}, "structure": {"cell": {"a": 6.378, "b": 3.935, "c": 7.322, "beta": 110.66}, "sites": [["Y", "2e", 0.1879, 0.25, 0.4343], ["Sc", "2e", 0.1562, 0.25, 0.9269], ["O", "2e", 0.9691, 0.25, 0.1038], ["O", "2e", 0.9861, 0.25, 0.6333], ["Se", "2e", 0.5328, 0.25, 0.2551]], "relaxed_in": "r²SCAN", "starting_structure": "a calculated one from the Alexandria database"}, "ground_state": {"method": "r²SCAN", "program": "dft", "energy_above_hull_meV_per_atom": 5, "magnetic_order": "none"}, "notes_on_the_results": {"notes": ["Without the coupling, neither edge is a threefold level that lies clear of the other bands, so no split-off energy is given."]}, "run_times": {"this_property": ["r²SCAN+SOC single point with band energies (10 atoms, 54 k-points, with a search for the band edges over many further k-points): 7 s on 16 vCPUs (AMD EPYC)."]}}